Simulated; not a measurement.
{"formula": "La2Si2O7", "space_group": "P-1", "property": "point defect", "of": {"defect": "Al on Si's site", "site": ["Si", "2i", 0.1634, 0.1942, 0.4118]}, "method": {"name": "r²SCAN supercell at one k-point, searched from several starting structures in PBEsol, corrected for its size, and set against HSE06's band edges", "program": "VASP 6.6.1, with our DFT code for the band edges and the permittivity, and pydefect 0.10.1 for the correction", "known_error": "Twenty-four acceptors' levels were 0.26 eV from measured ones on average, and mostly too deep, and localised holes were up to 0.8 eV too deep; formation energies were 0.5 eV off for Schottky and Frenkel pairs, nearly all in halides, and a like calculation of neutral oxygen vacancies was 0.8 eV off."}, "notes": ["The remaining notes are on the crystal's structure and ground state.", "The gap in r²SCAN is typically 20 to 30% too narrow, by our tests."], "caution": "Some of these results are doubtful; see the notes after them.", "structure": {"cell": {"a": 6.82, "b": 6.875, "c": 12.517, "alpha": 82.84, "beta": 88.3, "gamma": 88.88}, "sites": [["La", "2i", 0.0809, 0.3337, 0.1558], ["La", "2i", 0.2377, 0.7152, 0.3517], ["La", "2i", 0.3226, 0.2631, 0.8615], ["La", "2i", 0.3692, 0.8671, 0.6394], ["Si", "2i", 0.1625, 0.8141, 0.0885], ["Si", "2i", 0.1634, 0.1942, 0.4118], ["Si", "2i", 0.2268, 0.3956, 0.6068], ["Si", "2i", 0.4302, 0.7844, 0.8962], ["O", "2i", 0.0037, 0.3266, 0.9517], ["O", "2i", 0.0182, 0.8663, 0.6546], ["O", "2i", 0.0608, 0.9817, 0.1499], ["O", "2i", 0.0766, 0.4155, 0.7086], ["O", "2i", 0.0926, 0.2832, 0.5242], ["O", "2i", 0.2937, 0.6384, 0.8385], ["O", "2i", 0.2974, 0.3521, 0.3363], ["O", "2i", 0.2995, 0.9035, 0.9827], ["O", "2i", 0.3035, 0.5971, 0.5423], ["O", "2i", 0.3085, 0.67, 0.1655], ["O", "2i", 0.3072, 0.0053, 0.447], ["O", "2i", 0.3804, 0.3151, 0.045], ["O", "2i", 0.4026, 0.2505, 0.6531], ["O", "2i", 0.4886, 0.9621, 0.8039]], "relaxed_in": "r²SCAN", "starting_structure": "a measured one from the Crystallography Open Database"}, "values": {"host_band_gap_eV": 6.84, "stable_charges": [1, 0, -1], "transition_levels": [{"charges": "+1/0", "above_valence_band_eV": null, "below_conduction_band_eV": null}, {"charges": "0/-1", "above_valence_band_eV": 1.39, "below_conduction_band_eV": 5.45, "kind": "hole localised at the defect"}], "formation_energy_with_fermi_level_at_valence_band_top_eV": {"+1": 1.31, "0": 1.71, "-1": 3.1}, "formation_energy_with_fermi_level_in_mid_gap_eV": -0.32, "growth_for_these_energies": {"favours_the_defect": "most", "chemical_potentials_from_elements_at_0_K_eV": {"Al": -6.62, "Si": -7.18}, "in_equilibrium_with": ["O₂ gas at 1000 K and 1 bar", "solid LaAlO₃ from the Materials Project"]}, "unpaired_electrons": {"+1": 0, "0": 1, "-1": 0}, "capture_of_a_carrier": {"charge_before": 0, "captures": "electron", "zero_phonon_line_eV": 5.45, "relaxation_energy_eV": 1.29, "mean_phonon_energy_meV": 56, "huang_rhys_factor": 22.9, "classical_barrier_to_nonradiative_capture_eV": 3.35, "emission_peak_if_radiative_eV": 4.16, "emission_width_at_300_K_eV": 0.71}}, "ground_state": {"method": "r²SCAN", "program": "our DFT code", "energy_above_hull_meV_per_atom": 0, "magnetic_order": "none"}, "notes_on_the_results": {"notes": ["Charges from +1 to −1 were calculated, in a supercell of 88 atoms whose images lie 9.6 Å apart. There, at one mean-value k-point, away from Γ, VASP relaxed 90 defect structures with PBEsol, and then, with r²SCAN, the best at each charge that the defect held. A relaxation stops, often at its first step in the second functional, once it is predicted to gain under 4 meV more in the first or 8 meV in the second, and that gain is counted. One that runs out of steps may have up to 50 meV left. The size correction (after Kumagai and Oba) uses a static permittivity of 12.8 to 15.3 by axis. Each of three sites of Si had its own search through the charges. The numbers here are for the site Si2, on which the defect costs least in r²SCAN, to within 0.05 eV, at a charge of 0. Of the four sites that Si has, only three were calculated.", "Aligned by the mean electrostatic potential, HSE06's valence-band top lies 0.76 eV below r²SCAN's, and its conduction-band bottom 0.64 eV above r²SCAN's, whose gap is 5.44 eV with the supercell's settings. Unless it is said below, a deep level stays put while those edges move, so its depth changes by that edge's shift.", "With r²SCAN, VASP also ran the states that are stable or nearly so in a larger supercell, of 176 atoms whose images lie 13.8 Å apart, but not every run there finished and came to rest. So they all keep the first cell's energies.", "The level (+1/0) isn't settled, since if the localised hole comes out too deep, it comes out too near the valence band. The crossing (+1/−1) doesn't depend on that, and lies 0.89 eV above the valence-band top. At the level (0/−1) the hole is localised on a single O (one with 1 Al and 3 La neighbours). Its energy is taken from the orbital that it empties, in the distorted cell with that orbital filled, since r²SCAN would spread it out, and moves with the valence-band top from r²SCAN to HSE06.", "At a charge of −1, it has 4 O at 1.72 to 1.76 Å, where Si had 4 O at 1.60 to 1.66 Å. At a charge of +1, it has 4 O at 1.71 to 1.84 Å, where Si had 4 O at 1.60 to 1.66 Å (of which 1 O is now 2.24 Å away), and lies 0.7 Å off the site, and 2 O atoms have moved 0.8 to 1.0 Å off their sites, and two O have formed a bond of 1.51 Å. At a charge of 0 the defect has the localised hole. 79% of its orbital is on one O, with 7% on another O nearby. The first O's bond to Al, of 1.72 Å, lengthens by 0.06 Å, and its 3 bonds to La, of 2.29 to 3.38 Å, lengthen by between 0.12 and 0.20 Å.", "At a charge of 0 the defect can capture an electron from the conduction-band bottom, which frees 5.45 eV. The atoms then move, by 4.1 amu^½ Å in mass-weighted distance, and give 1.29 eV to phonons, so the emission peaks at 4.16 eV. Of that relaxation, 0.38 eV is the correction for the cell's size, mostly for the ions' polarisation beyond it. The motion and its forces are only those within the cell. By the forces that set off that motion, the phonons' mean energy is 56 meV, and so the Huang–Rhys factor is 23. That makes the band 0.63 eV wide at half its height in the cold, and 0.71 eV at 300 K. The two states' parabolas cross 3.4 eV up, which is the classical barrier to capture without light. Any error in HSE06's gap passes into these energies. Stiff modes rule the phonons' mean energy, so the Huang–Rhys factor is a lower bound. In our tests in GaN, this method's emission peaks were 0.15 to 0.9 eV too low.", "Much of the conduction-band bottom lies on La, whose 4f levels r²SCAN misplaces, so the defect's levels are less sure than usual.", "The levels on the other sites are only for information, and are from r²SCAN's energies, counted from HSE06's valence-band top. On Si4 it costs 0.18 eV more in mid-gap, and has (+3/+2) at 0.75 eV; (+2/+1) at 0.97 eV; (+1/−1) at 1.07 eV, though that isn't settled. On Si1 it costs 0.27 eV more in mid-gap, and has (+2/+1) at 0.81 eV; (+1/0) at 0.96 eV; (0/−1) at 1.37 eV. On Si4 the levels aren't settled, since at a charge of 0 a run didn't finish or didn't settle. So a lower state on another site may have been missed.", "By this method a hole also traps itself in the perfect crystal, by 1.06 eV, so no more than the rest of its depth binds it to the defect.", "These numbers aren't settled, and are only for information. Counted from the valence-band top, the runs put the level (+1/0) at 0.39 eV.", "O₂ is taken as no richer than at 1000 K and 1 bar, and all else is at 0 K. With the Fermi level less than 3.74 eV below the conduction-band bottom its energy is below zero, so it would form until it had pushed the Fermi level back.", "The charge 0 may not be stable, since its hole moves with a band edge that may lie far beyond HSE06's. This Al has no valence electron left to give once the defect's charge is −1, so at +1 the further holes are on the host's atoms. Only the nearest neighbours are listed, so longer bonds may be left out. An element's sites are numbered in the order in which the structure lists them. HSE06 often makes so wide a gap too narrow, by a few tenths of an eV or, in the widest, by over 2 eV, so levels may lie further from one edge or both than is given, and one just inside the true gap may be missed. The edges' error also passes into the formation energies of charged states, and of those with a shallow or localised carrier."]}, "run_times": {"this_property": ["Our DFT code, r²SCAN single point (44 atoms, 16 k-points): 25 s on 4 vCPUs (Intel Xeon 6975P-C).", "Our DFT code, HSE06 single point with band energies (44 atoms, 12 k-points, bands at 8 k-points): 15 min on 16 vCPUs (AMD EPYC).", "Our DFT code, r²SCAN single point with band energies (44 atoms, 36 k-points, bands at 4 k-points): 16 s on 16 vCPUs (AMD EPYC).", "Our DFT code, r²SCAN DFPT Γ-point phonons, permittivity and Born charges with their ground state (44 atoms, 16 k-points, further k-points of its own for the field's response): 1.8 min on 16 vCPUs (AMD EPYC).", "pydefect, finite-size charge corrections, 105 runs: 2 to 8 s each on 4 vCPUs, summing to 4.8 min.", "Its runs, timed or not, include those on the perfect crystal, and any on an element, but not those behind its hull of competing phases."]}}